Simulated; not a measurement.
{"formula": "Sr4Sn4O11", "space_group": "P1", "property": "large polarons", "method": {"name": "r²SCAN, by Fröhlich's model and Feynman's solution of it, from the band masses, the Born charges and the vibrations at Γ", "program": "dft", "known_error": "In our tests on six simple semiconductors and halides, the electrons' coupling lay within 20% of the value that follows from measurements in five (listed by Devreese, arXiv:cond-mat/0004497) and was half of it in CuCl (whose measured phonon we took from memory), and holes, edges of d or f bands and compounds of Pb, Bi or Po weren't tested."}, "notes": ["Spin–orbit coupling is left out. Where an edge is made of the levels of Sn, other than s levels, it can change that carrier's mass severalfold, and the other values change with the mass.", "Masses are in electron masses, at the polar phonons' energy from each band edge, and α is the Fröhlich coupling. The model leaves out short-range forces, which can trap a carrier whatever its α.", "Here k is in the reciprocal vectors of the cell that is given.", "The remaining notes are on the crystal's structure and ground state.", "The gap of an oxide of Zn, Cd, In or tetravalent Sn in r²SCAN is often half the real one."], "caution": "Some of these results are doubtful; see the notes after them.", "structure": {"cell": {"a": 5.747, "b": 5.7, "c": 8.214, "alpha": 89.32, "beta": 90.28, "gamma": 88.17}, "sites": [["Sr", "1a", 0, 0, 0], ["Sr", "1a", 0.005, 0.0402, 0.4917], ["Sr", "1a", 0.5056, 0.5621, 0.4919], ["Sr", "1a", 0.5125, 0.5194, 0.0011], ["Sn", "1a", 0.0113, 0.5227, 0.246], ["Sn", "1a", -0.0056, 0.5351, 0.747], ["Sn", "1a", 0.491, 0.0545, 0.7406], ["Sn", "1a", 0.5094, 0.0286, 0.2449], ["O", "1a", 0.0768, 0.531, -0.0051], ["O", "1a", 0.2262, 0.8054, 0.2761], ["O", "1a", 0.2371, 0.7741, 0.7084], ["O", "1a", 0.2952, 0.3114, 0.2906], ["O", "1a", 0.4427, 0.0465, 0.0028], ["O", "1a", 0.5812, -0.0035, 0.4863], ["O", "1a", 0.7291, 0.7407, 0.2074], ["O", "1a", 0.7179, 0.758, 0.7822], ["O", "1a", 0.8205, 0.2385, 0.7722], ["O", "1a", 0.7966, 0.2431, 0.2139], ["O", "1a", 0.9478, 0.5096, 0.4964]], "relaxed_in": "r²SCAN", "starting_structure": "a calculated one from the Open Quantum Materials Database"}, "values": {"electron_frohlich_coupling": null, "electron_polaron_binding_meV": null, "electron_polaron_mass_m_e": null, "hole_frohlich_coupling": 2.83, "hole_polaron_binding_meV": 151, "hole_polaron_mass_m_e": 1.9, "mean_longitudinal_polar_phonon_meV": 51}, "ground_state": {"method": "r²SCAN", "program": "dft", "energy_above_hull_meV_per_atom": 76, "magnetic_order": "none"}, "notes_on_the_results": {"notes": ["ε∞ is 5.06 and ε₀ is 23.2, and 1/ε∞ − 1/ε₀, as a mean over directions, is 0.154. The longitudinal polar modes that screen most lie between 24 and 87 meV. One mean stands for them only roughly.", "Electrons, at the zone-boundary point k = (0.5, 0, 0): the conductivity mass is 0.63, and α uses ⟨√m⟩² = 0.79. Summed over the polar modes, α is 2.36, and with a mean phonon of 51 meV the length √(ħ/2mω) is 9.7 Å. The polaron is bound by 124 meV, and its mass is 1.2. With the band's anisotropy, the coupling is taken to add to the polaron's mass as α = 2.94 would in a round band. By direction and band, the masses run from about 0.29 to 2.1 or more, so one mass stands for them only roughly. None of these numbers for the electrons counts as a value, since in r²SCAN another valley at the zone-boundary point k = (0, 0.5, 0), or a flat stretch of the band, lies within 0.05 eV of their edge, and the model leaves that out.", "Holes, at the zone-boundary point k = (0.5, 0.5, 0): the conductivity mass is 0.92, and α uses ⟨√m⟩² = 1.1. Summed over the polar modes, α is 2.83, and with a mean phonon of 51 meV the length √(ħ/2mω) is 8.0 Å. The polaron is bound by 151 meV, and its mass is 1.9. With the band's anisotropy, the coupling is taken to add to the polaron's mass as α = 3.39 would in a round band. By direction and band, the masses run from about 0.54 to 6.5 or more, so one mass stands for them only roughly.", "With so narrow a calculated gap, ε∞ and a light band's mass can be far off, and the polarons' values with them."]}, "run_times": {"this_property": ["r²SCAN DFPT Γ-point phonons, permittivity and Born charges with their ground state (19 atoms, 60 k-points, 210-point k-mesh for the density and further k-points of its own for the field's response): 7.8 min on 16 vCPUs (Intel Xeon).", "r²SCAN single point with band energies, 2 runs (19 atoms, 36 k-points, bands at 189 k-points): 49 to 50 s each on 16 vCPUs (Intel Xeon).", "r²SCAN single point with band energies, 3 runs (19 atoms, 36 k-points, bands at 7 k-points): 30 to 36 s each on 4 vCPUs (Intel Xeon), summing to 98 s.", "Together these used 2.6 vCPU-hours."]}}